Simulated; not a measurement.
{"formula": "ScVTe2O8", "space_group": "P2_1/c", "property": "point defect", "of": {"defect": "V on Te's site", "site": ["Te", "4e", 0.3505, 0.7389, 0.2798]}, "method": {"name": "HSE06 supercell at one k-point, with the atoms held where r²SCAN+rVV10 left them after a search in PBEsol, and corrected for its size", "program": "VASP 6.6.1, with our DFT code for the band gap and the permittivities, and pydefect 0.10.1 for the correction"}, "notes": ["Charges from +1 to −1 were calculated, in a supercell of 96 atoms whose images lie 9.3 Å apart. There, at one mean-value k-point, away from Γ, VASP relaxed 14 defect structures with PBEsol, and then, with r²SCAN+rVV10, the best at each charge that the defect held. A relaxation stops, often at its first step in the second functional, once it is predicted to gain under 4 meV more in the first or 8 meV in the second, and that gain is counted. One that runs out of steps may have up to 50 meV left. The size correction (after Kumagai and Oba) uses a static permittivity of 14 to 26 by axis. Of two sites it is on the one that is lowest at a charge of +1, by 0.11 eV in PBEsol. Its other charges were started only there, and on another site its levels may differ.", "Where V has a partly filled d or f shell, its levels are less sure, since its structures and spins come from semilocal functionals, and a hybrid too can misplace such a shell.", "Only the nearest neighbours are listed, so longer bonds may be left out.", "In such a compound of V, HSE06's gap may be too wide as well as too narrow, and the levels' depths err with it.", "The remaining notes are on the crystal's structure and ground state.", "In our tests on thirteen oxides of pentavalent V, the gap in r²SCAN was from 13% narrower than the measured one to 30% wider, and more often wider."], "caution": "Some of these results are doubtful; see the notes after them.", "structure": {"cell": {"a": 7.786, "b": 5.072, "c": 17.851, "beta": 112.03}, "sites": [["Sc", "4e", 0.0205, 0.2278, 0.1745], ["V", "4e", 0.2891, 0.2091, 0.4273], ["Te", "4e", 0.2059, 0.6551, 0.0663], ["Te", "4e", 0.3505, 0.7389, 0.2798], ["O", "4e", 0.0309, 0.0986, 0.5708], ["O", "4e", 0.1043, 0.0877, 0.904], ["O", "4e", 0.1152, 0.5641, 0.2521], ["O", "4e", 0.2426, 0.5656, 0.8614], ["O", "4e", 0.2621, 0.0359, 0.2156], ["O", "4e", 0.3424, 0.0926, 0.5295], ["O", "4e", 0.3633, 0.5705, 0.1763], ["O", "4e", 0.46, 0.1262, 0.919]], "relaxed_in": "r²SCAN+rVV10", "starting_structure": "a calculated one from the Materials Project"}, "values": {"host_band_gap_eV": 4.0, "stable_charges": [1, 0, -1], "transition_levels": [{"charges": "+1/0", "above_valence_band_eV": 1.54, "below_conduction_band_eV": 2.46}, {"charges": "0/-1", "above_valence_band_eV": 2.89, "below_conduction_band_eV": 1.11}]}, "ground_state": {"method": "r²SCAN+rVV10", "program": "our DFT code", "energy_above_hull_meV_per_atom": 0, "magnetic_order": "none"}, "notes_on_the_results": {"notes": ["VASP then ran HSE06 on three of the defect's structures and on the perfect cell, with the atoms held. Those are the states that were stable in r²SCAN or might become so, with any other spin that lay lowest in PBEsol but that neither of the two could hold, and the hybrid hasn't tested any other charge. The valence-band top is the perfect cell's highest level, moved by r²SCAN's step from its k-point to the true top, and the gap of 4.0 eV is HSE06's by our DFT code. These values leave out spin–orbit coupling, which hardly changes the ground state's gap.", "As the Fermi level rises through the gap, the defect's charge goes from +1 to 0, then −1. (+1/0) lies 1.54 eV above the valence-band top and 2.46 eV below the conduction-band bottom. (0/−1) lies 2.89 eV above the valence-band top and 1.11 eV below the conduction-band bottom.", "Counting from the valence-band top, the study from r²SCAN+rVV10's energies, in the same gap, has (+1/0) at 2.00 eV; (0/−1) at 2.98 eV.", "At a charge of +1, it has 5 O at 1.65 to 2.12 Å, where Te had 4 O at 1.86 to 2.17 Å, and lies 0.4 Å off the site. At a charge of 0, with one unpaired electron and 91% of the atoms' spin on one V, it has 4 O at 1.68 to 2.03 Å, where Te had 4 O at 1.86 to 2.17 Å, and lies 0.4 Å off the site. At a charge of −1, with two unpaired electrons and 92% of the atoms' spin on one V, it has 4 O at 1.80 to 2.10 Å, where Te had 4 O at 1.86 to 2.17 Å.", "At a charge of +1, HSE06 leaves a force of 1.1 eV/Å, net of any in the perfect cell, on an atom, so that state might gain up to some tenths of an eV by relaxing."], "on_the_method": {"known_error": "This sort of defect wasn't checked systematically, but donors' levels deeper than 0.1 eV were 0.3 eV from measured ones on average, and anion vacancies' 0.5 eV."}}, "run_times": {"this_property": ["Our DFT code, r²SCAN single point, 2 runs (48 atoms): 14 s (18 k-points) and 27 s (70 k-points) on 16 vCPUs (AMD EPYC).", "Our DFT code, r²SCAN single point with band energies, 3 runs (48 atoms, 18 k-points): from 30 s (bands at 42 k-points) to 32 s (bands at 33 k-points) on 16 vCPUs (AMD EPYC), summing to 92 s.", "Our DFT code, HSE06 single point with band energies (48 atoms, 8 k-points, bands at 4 k-points): 4.1 min on 16 vCPUs (AMD EPYC).", "Our DFT code, r²SCAN single point with band energies (48 atoms, 32 k-points, bands at 4 k-points): 28 s on 16 vCPUs (Intel Xeon).", "Our DFT code, r²SCAN DFPT Γ-point phonons, permittivity and Born charges with their ground state (48 atoms, 18 k-points, further k-points of its own for the field's response): 5.2 min on 16 vCPUs (Intel Xeon).", "pydefect, finite-size charge corrections, 14 runs: 2 to 4 s each on 4 vCPUs (AMD EPYC), summing to 38 s.", "Its runs, timed or not, include those on the perfect crystal, and the semilocal search for the defect's structures."]}}